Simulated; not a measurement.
{"formula": "La3InO", "space_group": "Pm-3m", "property": "plasma frequency and Fermi velocity", "method": {"name": "r²SCAN+rVV10", "program": "The DFT code and BoltzTraP2 26.3.1", "known_error": "In our tests on 28 metals, its plasma frequencies missed the measured ones by 13% in the median and were mostly too high, most of all in the magnets Fe and FeSn, at 1.7 and 2.6 times the measured."}, "notes": ["BoltzTraP2 interpolated the bands from 70 irreducible k-points. The sums over the Fermi surface are at 300 K, without spin–orbit coupling. The plasma frequency is Drude's, unscreened. All electrons are taken to have one mean free path λ, which isn't calculated. Correlations that make electrons heavier are left out."], "structure": {"cell": {"a": 5.062}, "sites": [["La", "3c", 0, 0.5, 0.5], ["In", "1a", 0, 0, 0], ["O", "1b", 0.5, 0.5, 0.5]], "relaxed_in": "r²SCAN+rVV10", "starting_structure": "a calculated one from the Alexandria database"}, "values": {"plasma_frequency_eV": 3.78, "rms_fermi_velocity_1e5_m_per_s": 5.3, "resistivity_times_mean_free_path_1e-16_ohm_m2": 18.6}, "ground_state": {"method": "r²SCAN+rVV10", "program": "dft", "energy_above_hull_meV_per_atom": 0, "magnetic_order": "none"}, "run_times": {"this_property": ["r²SCAN+rVV10 single point with band energies, 2 runs (5 atoms, 500 k-points): 9 s (bands at 35 k-points) and 11 s (bands at 70 k-points) on 4 vCPUs (Intel Xeon).", "r²SCAN+rVV10 single point with band energies (5 atoms, 500 k-points, bands at 320 k-points): 7 s on 16 vCPUs (AMD EPYC).", "BoltzTraP2, band interpolation and Boltzmann transport, 2 runs (5 atoms): 3 s (6 bands, 35 irreducible k-points) and 5 s (7 bands, 70 irreducible k-points) on 4 vCPUs (AMD EPYC).", "Together these used 3.7 vCPU-minutes."]}}